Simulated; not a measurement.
{"formula": "Eu2PdH4", "space_group": "Pnma", "property": "surface energy and band edges", "of": {"face": "(0 0 1)", "termination": "Eu, with 2 H at 0.11 Å beneath it as cut"}, "method": {"name": "r²SCAN on a slab, with HSE06 for the band edges that are marked so", "program": "our DFT code", "known_error": "Magnets with a gap are untested, and on ten faces of other crystals ionisation energies were on average 0.8 eV too low in r²SCAN and 0.4 eV off in HSE06, and up to 1.7 and 1.1 too low."}, "notes": ["The slab was started in the crystal's magnetic order, and no other was tried at the face.", "The band edges are the crystal's own, and leave out the face's states in the gap.", "The moments are sizes, for each element's outermost atoms, however deep those lie. Each is within a sphere whose radius is about 0.4 of its atom's shortest bond, so a change in that bond at the face changes the value by that alone.", "The slab's atoms weren't shaken in DFT, so any distortion that orders the orbitals at the face may have been missed. In our tests with a U on six faces whose ions have a choice of orbitals, shaking lowered two surface energies, by 12 and 23%.", "The slab is bare and stoichiometric. A learned potential (PET-OMat) chose its cut and starting positions, from which r²SCAN relaxed it, with its middle held. A reconstruction may have been missed.", "The remaining notes are on the crystal's structure and ground state.", "r²SCAN can make the volume of a compound of divalent Eu 5% too small.", "r²SCAN puts europium's filled 4f states too high, so the real gap may be much wider than r²SCAN's.", "r²SCAN can choose the wrong magnetic order, or give one to a crystal that really has none."], "values": {"surface_energy_J_per_m2": 0.71, "ionisation_energy_eV": 1.84, "electron_affinity_eV": 1.37, "ionisation_energy_hse06_eV": 2.57, "electron_affinity_hse06_eV": 0.92, "gap_at_face_eV": 0.27, "empty_surface_states_below_conduction_bottom_eV": 0.2, "tensile_surface_stress_averaged_over_directions_N_per_m": 0.5, "outer_atoms_move_out_from_slab_middle_A": {"Eu": -0.06}, "moment_within_spheres_of_topmost_atoms_μB": {"Eu": 6.75}, "their_moment_within_spheres_in_the_crystal_μB": {"Eu": 6.68}}, "structure": {"cell": {"a": 7.444, "b": 5.382, "c": 9.489}, "sites": [["Eu", "4c", 0.0093, 0.25, 0.1692], ["Eu", "4c", 0.3505, 0.25, 0.9092], ["Pd", "4c", 0.2612, 0.25, 0.5853], ["H", "4c", 0.173, 0.25, 0.4071], ["H", "4c", 0.4989, 0.25, 0.6024], ["H", "8d", 0.1758, 0.5257, 0.6571]], "relaxed_in": "r²SCAN", "starting_structure": "a measured one, of the deuterated compound, from the Crystallography Open Database", "slab": {"atoms": 84, "thickness_A": 28.5, "surface_cell": {"a": 5.38, "b": 7.44, "gamma": 90.0}}}, "ground_state": {"method": "r²SCAN", "program": "our DFT code", "energy_above_hull_meV_per_atom": 26, "magnetic_order": "ferromagnetic"}, "notes_on_the_results": {"notes": ["The band edges in HSE06 rest on its gap for the crystal, of 1.66 eV. With divalent europium this gap depends on the code: VASP's is usually about 0.3 eV narrower than our DFT code's.", "The cut breaks 15.0 Eu–H (2.46 to 2.57 Å) and 10.0 Eu–Eu (3.68 Å) bonds per nm², besides 15.0 Eu–H (3.10 to 3.11 Å) and 5.0 Eu–Pd (3.14 Å) contacts, for the two new faces together.", "Another cut of this face gives 0.73 J/m²."]}, "run_times": {"this_property": ["The learned potential PET-OMat, first guess at the structure, which DFT may not use (28 atoms): 10 s on 4 vCPUs (AMD EPYC).", "The learned potential PET-OMat, screening and relaxations of candidate slabs, 4 runs: from 73 s (at most 96 atoms, 1 face) to 6.2 min (at most 96 atoms, 10 faces) on 16 vCPUs, summing to 15 min.", "Our DFT code, r²SCAN relaxation in a fixed cell, 8 runs (spin-polarised, cell with vacuum): from 64 s (84 atoms, 15 k-points, 2 steps) to 7.0 min (56 atoms, 15 k-points, 11 steps) on 16 vCPUs (Intel Xeon), summing to 22 min.", "Our DFT code, r²SCAN single point, 18 runs (spin-polarised): from 26 s (28 atoms, 90 k-points) to 16 min (84 atoms, 66 k-points, cell with vacuum) on 16 vCPUs (Intel Xeon), summing to 49 min.", "Our DFT code, r²SCAN single point with band energies, 5 runs (spin-polarised): from 22 s (28 atoms, 64 k-points, bands at 1 k-point) to 10 min (84 atoms, 18 k-points, bands at 22 k-points, cell with vacuum) on 16 vCPUs (Intel Xeon), summing to 29 min.", "Our DFT code, r²SCAN single point with band energies (28 atoms, 24 k-points, bands at 1 k-point, spin-polarised): 38 s on 4 vCPUs (Intel Xeon).", "Our DFT code, HSE06 single point with band energies (28 atoms, 24 k-points, bands at 3 k-points, spin-polarised): 1.9 min on 16 vCPUs (Intel Xeon).", "Our DFT code, HSE06 single point, 4 runs (56 atoms, spin-polarised, cell with vacuum): from 5.4 min (6 k-points) to 6.9 min (9 k-points) on 16 vCPUs, summing to 26 min.", "Together these used 38 vCPU-hours.", "These runs were for 5 cuts of its faces together."]}}